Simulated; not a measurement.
{"formula": "Y6BiP2S3", "space_group": "C2/m", "property": "orbital make-up of the electronic states", "method": {"name": "r²SCAN, with Löwdin's projections of the states", "program": "our DFT code", "known_error": "In our tests on 61 crystals, our DFT code and VASP agreed within 0.05 eV on a centre and 1 point on a share nine times in ten, but another choice of orbitals often changes a share by 10 to 60% of itself, and typically moves a centre by 0.1 eV, or by 0.3 for an early metal's d and 0.7 for a metal's p."}, "notes": ["Our DFT code projects the states on free atoms' orbitals, made orthogonal by Löwdin's method, and our own script averages over energy, so counts and shares are approximate.", "A shell's centre is the mean energy of the middle 80% of its filled states, over all its element's atoms, and its marks are the means around their 10% and 90% points. Its count includes its share of the bonds, so a formally empty shell has one too.", "Energies are from the Fermi level, and states are counted down to −17 eV. A shell may have gaps between its marks, so its centre is a mean and needn't be a level. Weight in a distant band can pull a mark far out, and the centre too.", "Densities of states are of both spins, and are converged to about 5%, except beside narrow peaks and in dips. Those at the Fermi level are averaged over about 0.1 eV, so beside a steep edge they take in its tail.", "The rest of the states lies in shells that aren't named, such as most elements' outer s, or in no orbital, as between the atoms. Most metals' empty p shells aren't projected on, so their neighbours' counts and shares take in part of that weight.", "The d shell of Y is wide enough to take in part of the neighbours' states, so its weight in the filled states and at the Fermi level can be too high.", "These states are calculated without spin–orbit coupling, which would split Bi 6p."], "values": {"filled_shells": {"Y 4d": {"electrons_per_atom": 2.1, "centre_eV": null, "lower_mark_eV": null, "upper_mark_eV": -0.5}, "Bi 6s": {"electrons_per_atom": 1.5, "centre_eV": -11.48, "lower_mark_eV": -11.7, "upper_mark_eV": -10.6}, "Bi 6p": {"electrons_per_atom": 3.8, "centre_eV": -2.72, "lower_mark_eV": -4.5, "upper_mark_eV": -1.6}, "P 3p": {"electrons_per_atom": 4.0, "centre_eV": -3.42, "lower_mark_eV": -4.5, "upper_mark_eV": -2.6}, "S 3p": {"electrons_per_atom": 4.7, "centre_eV": -5.17, "lower_mark_eV": -6.0, "upper_mark_eV": -3.9}}, "states_at_the_fermi_level_per_eV_per_atom": 0.33, "mean_states_per_eV_per_atom_in_ranges_from_the_fermi_level": {"−1.5 to 0 eV": 0.18, "−0.3 to 0 eV": 0.3, "0 to 0.3 eV": 0.31, "0 to 1.5 eV": 0.5}, "shares_at_the_fermi_level_percent": {"Y 4d": 81, "S 3p": 5, "Bi 6p": 4, "P 3p": 3, "the rest": 7}, "states_at_the_fermi_level_per_eV_per_atom_of_its_element": {"Y 4d": 0.53, "Bi 6s": 0.004, "Bi 6p": 0.15, "P 3p": 0.056, "S 3p": 0.065}}, "structure": {"cell": {"a": 17.594, "b": 4.038, "c": 8.13, "beta": 102.69}, "sites": [["Y", "4i", 0.17, 0, 0.5786], ["Y", "4i", 0.175, 0, 0.1014], ["Y", "4i", 0.4954, 0, 0.7253], ["Bi", "2a", 0, 0, 0], ["P", "4i", 0.3319, 0, 0.6632], ["S", "2c", 0, 0, 0.5], ["S", "4i", 0.3355, 0, 0.1664]], "relaxed_in": "r²SCAN", "starting_structure": "a calculated one from the Alexandria database"}, "ground_state": {"method": "r²SCAN", "program": "our DFT code", "energy_above_hull_meV_per_atom": 67, "magnetic_order": "none"}, "notes_on_the_results": {"notes": ["Part of Y 4d lies far down, among the s bands, which pull its lower mark down to −10.0 eV, and can pull its centre too, which comes out at −3.74 eV, so neither is given as a value.", "Within 1.5 eV of the Fermi level the density of states, per eV and atom and averaged over about 0.1 eV, is highest (0.73) at the upper end of that range. Within 1.5 eV of the Fermi level it is lowest (0.089) at −1.15 eV."]}, "run_times": {"this_property": ["Our DFT code, r²SCAN single point with density of states (12 atoms, 405 k-points, 2,601-point k-mesh for the density of states): 1.7 min on 16 vCPUs (AMD EPYC)."]}}